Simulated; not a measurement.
{"formula": "La2CuZn4Ga3", "space_group": "P-4m2", "property": "Bader charges", "method": {"name": "r²SCAN, with Bader's analysis of the density", "program": "our DFT code", "known_error": "In our tests on over 100 crystals, our DFT code's and VASP's mean charges of an element differed by 0.01 e in the median, and by about 0.3 e at most, in perchlorates, where our DFT code's match a calculation with all the electrons."}, "notes": ["Sites are numbered by element in the order of the structure's list, and are given only where an element's atoms differ by 0.05 e or more.", "A Bader charge is not an oxidation state: in a salt it's usually smaller, and in an alloy it also counts how the atoms share the space.", "Our own script averages the atoms' charges, and gives any maximum of the density on a bond between two like atoms of a non-metal or metalloid to those atoms.", "Electrons between the atoms, as in an electride, count as an atom's unless the density has a maximum there."], "structure": {"cell": {"a": 4.298, "c": 10.372}, "sites": [["La", "2g", 0, 0.5, 0.2473], ["Cu", "1a", 0, 0, 0], ["Zn", "1c", 0.5, 0.5, 0.5], ["Zn", "1d", 0, 0, 0.5], ["Zn", "2g", 0, 0.5, 0.8758], ["Ga", "1b", 0.5, 0.5, 0], ["Ga", "2g", 0, 0.5, 0.6358]], "relaxed_in": "r²SCAN", "starting_structure": "a calculated one from the Alexandria database"}, "values": {"mean_charges_e": {"La": 1.49, "Cu": -0.41, "Zn": -0.27, "Ga": -0.49}, "charges_of_unlike_sites_e": {"Zn1": -0.21, "Zn2": -0.2, "Zn3": -0.35, "Ga1": -0.34, "Ga2": -0.57}, "mean_basin_volumes_Å3": {"La": 22.7, "Cu": 17.1, "Zn": 17.3, "Ga": 19.9}}, "ground_state": {"method": "r²SCAN", "program": "our DFT code", "energy_above_hull_meV_per_atom": 32, "magnetic_order": "none"}, "run_times": {"this_property": ["Our DFT code, r²SCAN single point with Bader charges (10 atoms, 486 k-points): 50 s on 4 vCPUs (AMD EPYC)."]}}